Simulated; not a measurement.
{"title": "Diffusion of Bi through β-W, by vacancies", "series": ["Bi in elemental metals, on the host's site", "Guests in β-W, on the host's site"], "method": "Plane-wave PAW DFT in our DFT code, in a neutral periodic cell of the ideal crystal, of fixed size, at 0 K, with no zero-point energy or spin–orbit coupling. The learned potentials PET-MAD-S 1.6 and PET-OMat-S 1.0 proposed starting structures, and give none of the values. r²SCAN relaxed them with quicker settings: a 2×2×2 k-mesh, a smearing of 0.2 eV, coarser grids, larger cores for a host's late metals, and plane waves that fade out around 390 eV. r²SCAN's energies are single points at those structures, on a 5×5×5 mesh (interpolated from a coarser one) with that cutoff at 390 eV and a search for lower electronic and magnetic states, and are extrapolated from a smearing of 0.1 eV to none. PBEsol, RPBE and optB86b-vdW gave single points on the coarse mesh, with spin only where r²SCAN has moments and with those structures stretched to each one's own lattice, and take r²SCAN's correction for the mesh.", "search": "As the barrier was high, each potential led a search of its own. In the one that is kept, the potential found 16 forms and tried 69 paths between them. Over both, r²SCAN made 48 relaxations, screened the saddles that could matter by single points, and made 22 climbing-image elastic bands, from bent starts. No saddle's vibrations were calculated. The search allows one vacancy, within 5.1 Å of the guest, and at most one host atom on a wrong site, so it leaves out clusters of vacancies. This is diffusion through the perfect lattice, while in a real film grain boundaries are often much faster.", "definitions": "The migration barrier is the highest saddle of the lowest path found on which the guest can travel without end, over the defect's lowest form. The pair has to travel as a whole, so the vacancy must also get round the guest, or leave it and come back. A binding energy is positive where the two attract. The activation energies are the highest saddle over the lone guest on its site, with and without the cost of making the vacancy, and hold at low temperature while few guests are paired. But where a vacancy costs less than the binding energy, most guests on these sites are paired in equilibrium, so the one with equilibrium vacancies counts from the pair, and equals the migration barrier. Clusters aren't allowed for. A guest that prefers another sort of site has to pay that difference too. A removed host atom joins the host. A relaxation volume is by how much the defect would swell a free crystal, and directions are on the conventional cell's three axes.", "known_errors": "Against measurements, the main method's activation energies were 7% off on average (0.23 eV, and at worst 32% too low, for Pt in Pt) for self-diffusion in 9 metals, and 6% off on average (0.22 eV, and at worst 17% too high, for Al in Zr) for 14 solutes in Ni, W, Ti and Zr. Differences between guests in one host were off by 0.28 eV, which is 74% of their mean size, and 10 of the 11 over 0.3 eV had the right sign. That misses our mark for the differences. The barrier wasn't checked apart from the other terms. In tests, a final mesh 1.6 times as dense moved 9 barriers by 0.01 eV on average (0.4% of their size, and 0.03 eV at most), and 21 vacancies' formation energies by 0.03 eV on average (1.4% of their size, and 0.13 eV at most). Cells of twice the size moved 14 barriers by 0.09 eV on average (3.0% of their size, and 0.39 eV at most), and 12 vacancies' formation energies by 0.07 eV on average (2.3% of their size, and 0.29 eV at most). VASP in our DFT code's place moved 7 barriers by 0.01 eV on average (0.3% of their size, and 0.02 eV at most), and 4 vacancies' formation energies by 0.01 eV on average (0.3% of their size, and 0.02 eV at most). The search can miss a lower path or form. Of 53 routes that a test searched again, twice as hard and with other potentials, 4 ended with a saddle or a resting form over 0.1 eV lower, and 2 with one that much higher, by up to 23% of the barrier. Binding energies are less sure in proportion. The denser mesh moved 7 of them by 0.03 eV on average (9% of their size, and 0.06 eV at most), and the larger cells moved 10 by 0.04 eV (10%, and 0.14 eV at most).", "host": {"name": "β-W", "structure": "A15 (the β phase)", "space_group": "Pm-3n (223)", "r²SCAN lattice constants, Å": [5.054, 5.054, 5.054], "r²SCAN bulk modulus, GPa": 314, "supercell": "128 sites, at least 14.29 Å from their images"}, "values": {"migration barrier, eV": {"r²SCAN": 4.05, "PBEsol": 3.89, "RPBE": 3.8, "optB86b-vdW": 3.82}, "vacancy's formation energy, eV": {"r²SCAN": 3.76, "PBEsol": 3.75, "RPBE": 3.47, "optB86b-vdW": 3.61}, "activation energy with equilibrium vacancies, eV": {"r²SCAN": 6.01, "PBEsol": 5.82, "RPBE": 5.46, "optB86b-vdW": 5.57}, "binding energy of the lowest pair, eV": {"r²SCAN": 1.81, "PBEsol": 1.82, "RPBE": 1.81, "optB86b-vdW": 1.85}, "activation energy at a fixed concentration of vacancies, eV": {"r²SCAN": 2.24, "PBEsol": 2.07, "RPBE": 1.99, "optB86b-vdW": 1.97}, "the path's highest hop that moves the guest": {"in which": "the guest moves 2.82 Å", "its top over the lowest pair, eV": {"r²SCAN": 2.75, "PBEsol": 2.78, "RPBE": 2.6, "optB86b-vdW": 2.71}}, "directions": "That barrier is for travel along [0 1 0] or any equivalent. A vacancy that goes further than 5.1 Å from the guest wasn't tried, and might open more directions at that barrier.", "migration barrier in all three dimensions (an upper bound), eV": {"r²SCAN": 4.09, "PBEsol": 3.94, "RPBE": 3.91, "optB86b-vdW": 3.91}, "agreement": "r²SCAN, PBEsol, RPBE and optB86b-vdW put the migration barrier from 3.80 to 4.05 eV, a spread of 6% of r²SCAN's value."}, "rates": {"about": "Each is log₁₀ of a rate in s⁻¹, as ν exp(−E/kT) with that functional's energy. ν is 3.2 THz, the frequency in a sine-shaped well of the limiting hop's r²SCAN height, length and mass. That leaves out the entropy and the number of equivalent hops, which can add two or more decades, and an error of 0.1 eV is 0.75 decades at 400 °C.", "one pair's passages over the highest saddle": {"100 °C": {"r²SCAN": -42.2, "PBEsol": -40.0, "RPBE": -38.8, "optB86b-vdW": -39.1}, "400 °C": {"r²SCAN": -17.8, "PBEsol": -16.6, "RPBE": -15.9, "optB86b-vdW": -16.1}, "800 °C": {"r²SCAN": -6.5, "PBEsol": -5.7, "RPBE": -5.3, "optB86b-vdW": -5.4}}, "one guest atom's, with equilibrium vacancies": {"100 °C": {"r²SCAN": -68.6, "PBEsol": -66.1, "RPBE": -61.2, "optB86b-vdW": -62.8}, "400 °C": {"r²SCAN": -32.5, "PBEsol": -31.1, "RPBE": -28.4, "optB86b-vdW": -29.2}, "800 °C": {"r²SCAN": -15.7, "PBEsol": -14.8, "RPBE": -13.1, "optB86b-vdW": -13.7}}}, "the lowest form, in r²SCAN": {"form": "The guest is on a site of W, 0.53 Å from its centre. Empty site: W (2.0 Å from the guest).", "guest's nearest atoms' distances, Å": {"W": [2.76, 2.76, 2.98, 2.98, 2.98, 2.98, 2.98, 3.08, 3.08, 3.36, 3.36, 3.36, 3.36]}, "guest's Bader charge, e": 0.01, "guest's Bader volume, Å³": 21.1, "guest's moment, μB": 0.0, "relaxation volume, Å³": -1.3, "atoms around the guest (x y z from it, Å)": "W -0.77 0.00 2.65; W -0.77 0.00 -2.65; W 2.98 0.00 0.00; W -0.74 -2.58 -1.30; W -0.74 -2.58 1.30; W -0.74 2.58 1.30; W -0.74 2.58 -1.30; W 1.78 -2.51 0.00; W 1.78 2.51 0.00; W 1.78 1.27 2.54; W 1.78 -1.27 2.54; W 1.79 -1.27 -2.54; W 1.78 1.27 -2.54"}, "the highest saddle, in r²SCAN": {"on a hop in which": "an atom of W moves 2.66 Å", "that atom's nearest atoms' distances, Å": {"W": [2.55, 2.58, 2.63, 2.7, 2.79, 3.15, 3.27]}, "guest's nearest atoms' distances, Å": {"W": [2.61, 2.71, 2.89, 2.92, 2.94, 2.95, 3.02, 3.06, 3.12, 3.24, 3.28, 3.34]}, "guest's Bader charge, e": -0.15, "guest's Bader volume, Å³": 20.1, "guest's moment, μB": 0.0, "relaxation volume, Å³": 1.1, "atoms around the guest (x y z from it, Å)": "W -2.58 -0.03 0.39; W 2.67 -0.03 0.41; W 1.37 2.52 0.37; W 1.35 -2.56 0.36; W 1.35 -1.31 -2.27; W 1.48 1.26 -2.22; W -1.19 -2.62 -0.90; W -1.18 2.67 -0.91; W -1.18 -0.02 2.89; W -1.18 2.54 1.64; W -1.18 -2.58 1.65; W -1.22 1.09 -2.91; W 1.34 1.25 2.91; W 1.34 -1.30 2.90"}, "path": {"about": "Energies here are r²SCAN's with the quicker settings, over form A, which is the lowest with the final ones. These hops can be repeated without end, and each round advances the guest by 2.53 Å along [0 1 0] on average.", "forms": {"A": {"energy, eV": 0.0, "form": "The guest is on a site of W, 0.53 Å from its centre. Empty site: W (2.0 Å from the guest)."}, "B": {"energy, eV": 1.3, "form": "The guest is on a site of W, 0.62 Å from its centre. Empty site: W (2.2 Å from the guest)."}, "C": {"energy, eV": 1.73, "form": "The guest is on a site of W, 0.05 Å from its centre. Empty site: W (4.7 Å from the guest)."}, "D": {"energy, eV": 1.48, "form": "The guest is on a site of W, 0.14 Å from its centre. Empty site: W (3.0 Å from the guest)."}}, "hops": [{"from": "A", "to": "B", "in which": "an atom of W moves 3.08 Å", "top, eV": 3.85}, {"from": "B", "to": "C", "in which": "an atom of W moves 2.66 Å", "top, eV": 4.04}, {"from": "C", "to": "D", "in which": "an atom of W moves 2.2 Å", "top, eV": 3.69}, {"from": "D", "to": "D", "in which": "the guest moves 2.82 Å", "top, eV": 2.8}, {"from": "D", "to": "C", "in which": "an atom of W moves 2.2 Å", "top, eV": 3.69}, {"from": "C", "to": "B", "in which": "an atom of W moves 2.66 Å", "top, eV": 4.04}, {"from": "B", "to": "A", "in which": "an atom of W moves 3.08 Å", "top, eV": 3.85}]}, "run_times": ["r²SCAN relaxation of the perfect supercell, in our DFT code (128 atoms): 149 s on 16 vCPUs (AMD EPYC).", "r²SCAN single points at the full cutoff, on the fine mesh with a search for lower electronic states, and on the coarse mesh, in our DFT code, 2 runs (127 to 128 atoms): 1,585 to 1,845 s each on 16 vCPUs (AMD EPYC).", "single points in PBEsol, RPBE, optB86b-vdW, in our DFT code, 2 runs (127 to 128 atoms): 244 to 515 s each on 8 vCPUs (AMD EPYC, Intel Xeon).", "relaxations of a reference crystal or molecule in each functional, in our DFT code, 6 runs (1 to 8 atoms): 4 to 50 s each on 8 vCPUs (AMD EPYC, Intel Xeon, Intel Xeon 6975P-C).", "a search for forms and paths with the learned potential PET-OMat-S 1.0, which only proposes structures (127 atoms): 773 s on 8 vCPUs (AMD EPYC).", "a stretch of the search for the lowest path, which is many r²SCAN relaxations and elastic bands, in our DFT code, 2 runs (127 atoms): 353 to 440 s each on one H100.", "a search for forms and paths with the learned potential PET-MAD-S 1.6, which only proposes structures (127 atoms): 1,022 s on 8 vCPUs (Intel Xeon).", "r²SCAN single points at the full cutoff, on the fine mesh with a search for lower electronic states, and on the coarse mesh, in our DFT code, 6 runs (127 to 128 atoms): 39 to 48 s each on one H100.", "single points in PBEsol, RPBE, optB86b-vdW, in our DFT code, 2 runs (127 to 128 atoms): 19 to 33 s each on one H100.", "a search for single sites' forms with the learned potential PET-OMat-S 1.0, which only proposes structures, 2 runs (127 to 128 atoms): 58 to 519 s each on 4 vCPUs (AMD EPYC, Intel Xeon).", "r²SCAN relaxations of one site, in our DFT code, 2 runs (127 to 128 atoms): 493 to 580 s each on 8 vCPUs (AMD EPYC 9755, Intel Xeon)."]}